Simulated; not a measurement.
{"subject": "Segregation of Zr to the coincidence interface of Mo(110) with Al-terminated α-Al2O3(0001)", "series": ["Guests at the coincidence interface of Mo(110) with Al-terminated α-Al2O3(0001), in which the guest changes", "Zr at the interfaces of Mo (bcc), in which the other material or the faces that meet changes"], "method": "Plane-wave PAW r²SCAN, at a cutoff of 540 eV, with no spin–orbit coupling, zero-point energy or entropy. The periodic cell has 150 sites and one guest for every 0.77 nm² of the interface, 8.2 Å from its images. Its size is fixed, and its second interface, whose atoms are held, is 13.8 Å away across the Mo. The learned potential PET-MAD proposed forms at the interface from 34 starts. r²SCAN relaxed 7 of those forms, mostly the likeliest to be lowest. The perfect crystal, in a cell of 128 sites, was searched likewise. The starts had the guest both on sites and in holes, and an atom that it replaces goes to the perfect crystal. A guest beside a vacancy wasn't tried, and a large one may lie lower there. Nor was it tried on the sites of the Al2O3 or inside that, where it may lie lower. Relaxations ran to 0.015 eV/Å, looser than the program's default, on 5 k-points with a Gaussian smearing of 0.25 eV. Each energy is a single point on 31 k-points, at a smearing of 0.15 eV, with a search for lower electronic states, extrapolated to no smearing. In those the program solves a few k-points and interpolates to the rest, which isn't its default, and the search's trials take a coarser mesh. The other cells' meshes are about as dense. The other methods are such single points on r²SCAN's lowest structures, scaled to their own volume of Mo: PBEsol (510 eV, lengths × 0.9932) and RPBE (510 eV, lengths × 1.008). Neighbours are an element's atoms up to 1.25 times as far as its nearest. A segregation energy is a form's energy less that of the guest's lowest form in the perfect crystal, so a negative one means that the interface binds it. Whether the guest would dissolve or precipitate isn't tested.", "known_errors": "In our tests on 6 cases at interfaces, twice the area moved the lowest segregation energy by 0.04 eV on average (8% of the mean size, and at most 0.11 eV), and the change in the work of separation by 0.07 eV on average (8% of the mean size, and at most 0.18 eV). Harder searches on other potentials found a form over 0.05 eV lower, in the bulk or at the interface, in none of 20 random cases, and on the faces in 4 of 20. None of those tests had a compound wire or SiO2. ", "lab_check": "Too few measurements could be compared to pass or fail our segregation energies at interfaces. Against the only one, a loosely measured enthalpy at Al's interface with Al₂O₃, r²SCAN bound the guest too weakly, by 57% of the measured size.", "clean_interface": {"method": "r²SCAN", "surface_cells_of_wire_and_partner": [11, 4], "angle_between_their_shortest_lattice_vectors_deg": 7.1, "wire_strain_percent": 0, "partner_principal_strains_percent": [2.4, -3.9], "wire_thickness_A": 13.8, "partner_thickness_A": 10.2, "wire_atoms_in_a_full_layer": 11, "wire_atoms_added_at_the_interface": 4, "wires_outer_layers": [{"atoms": 4, "spacing_from_the_partners_first_layer_A": 0.72}, {"atoms": 11, "spacing_from_the_partners_first_layer_A": 2.68}], "pairs_across_the_interface": {"Mo-Al": {"shortest_A": 2.71, "within_3.3_A": {"pairs_per_nm2": 31.1, "mean_A": 3.03}}, "Mo-O": {"shortest_A": 1.98, "within_2.64_A": {"pairs_per_nm2": 14.2, "mean_A": 2.2}}}, "work_of_separation_J_m2": 2.13, "parted_face": "The faces keep the interface's own arrangement or number of atoms, so they aren't both perfect.", "work_of_adhesion_against_a_perfect_face_J_m2": 1.45, "work_of_parting_one_layer_within_the_wire_J_m2": 5.92, "found_by": "learned potentials' searches over translations and the number of the wire's atoms, with the lowest forms relaxed in r²SCAN. The orientation and termination were chosen, and the interface was kept sharp.", "works_between_the_materials": "They're of this form in a slab with the oxide's far face bare, since a second interface raises them."}, "in_the_perfect_crystal": [{"form": "in place of Mo", "r²SCAN": {"site_without_the_guest": {"neighbours": "14 Mo at a mean 2.91 Å", "Voronoi_volume_A3": 15.6}, "guest_to_neighbours_A": {"Mo": [2.78, 2.78, 2.78, 2.78, 2.78, 2.78, 2.78, 2.78, 3.17, 3.17, 3.17, 3.17, 3.17, 3.17]}, "guest_Voronoi_volume_A3": 16.4, "largest_move_of_the_host_A": 0.05, "guest_Bader_charge_e": 1.2}}], "at_the_interface": [{"form": "in place of Mo, 0.4 Å from the plane, towards the Al2O3", "such_places_per_nm2": 1.3, "r²SCAN": {"site_without_the_guest": {"neighbours": "3 O at a mean 2.23 Å, 5 Mo at a mean 2.74 Å and 4 Al at a mean 3.03 Å", "Voronoi_volume_A3": 13.7}, "guest_off_that_site_A": 0.42, "guest_to_neighbours_A": {"O": [1.97, 2.0, 2.25]}, "guest_Voronoi_volume_A3": 14.2, "largest_move_of_the_host_A": 0.38, "guest_Bader_charge_e": 2.04}}, {"form": "in place of Mo, 0.3 Å from the plane, towards the Al2O3", "such_places_per_nm2": 1.3, "r²SCAN": {"site_without_the_guest": {"neighbours": "2 O at a mean 2.09 Å and 6 Mo at a mean 2.72 Å", "Voronoi_volume_A3": 13.6}, "guest_off_that_site_A": 0.59, "guest_to_neighbours_A": {"O": [1.95, 2.17, 2.24], "Mo": [2.62, 3.05, 3.06, 3.11, 3.23, 3.25]}, "guest_Voronoi_volume_A3": 15.4, "largest_move_of_the_host_A": 0.33, "guest_Bader_charge_e": 1.94, "segregation_energy_eV": -1.63}}, {"form": "in place of Mo, 0.4 Å from the plane, towards the Al2O3", "such_places_per_nm2": 1.3, "r²SCAN": {"site_without_the_guest": {"neighbours": "3 O at a mean 2.20 Å, 4 Mo at a mean 2.66 Å and 5 Al at a mean 3.08 Å", "Voronoi_volume_A3": 13.8}, "guest_off_that_site_A": 0.47, "guest_to_neighbours_A": {"O": [1.96, 2.02, 2.33]}, "guest_Voronoi_volume_A3": 15.2, "largest_move_of_the_host_A": 0.89, "guest_Bader_charge_e": 1.97, "segregation_energy_eV": -1.49}}, {"form": "interstitial, 0.4 Å from the plane, towards the Al2O3", "such_places_per_nm2": 1.3, "r²SCAN": {"nearest_site_of_the_clean_cell_A": 2.1, "guest_to_neighbours_A": {"O": [2.12, 2.21, 2.32], "Mo": [2.65, 2.68, 2.74, 3.03], "Al": [2.69, 2.73, 2.87, 3.15]}, "guest_Voronoi_volume_A3": 14.5, "largest_move_of_the_host_A": 0.28, "guest_Bader_charge_e": 1.48, "segregation_energy_eV": -1.08}}, {"form": "in place of Mo, 0.3 Å from the plane, towards the Al2O3 (the tightest site)", "such_places_per_nm2": 1.3, "r²SCAN": {"site_without_the_guest": {"neighbours": "3 O at a mean 2.22 Å, 6 Mo at a mean 2.71 Å and 4 Al at a mean 2.88 Å", "Voronoi_volume_A3": 12.4}, "guest_to_neighbours_A": {"O": [2.14, 2.15, 2.29], "Mo": [2.63, 2.73, 2.74, 2.85, 2.95, 3.11], "Al": [2.68, 2.83, 2.96, 3.06]}, "guest_Voronoi_volume_A3": 13.3, "largest_move_of_the_host_A": 0.22, "guest_Bader_charge_e": 1.54, "segregation_energy_eV": -0.53}}, {"form": "in place of Mo, 1.6 Å from the plane (the roomiest site)", "such_places_per_nm2": 1.3, "r²SCAN": {"site_without_the_guest": {"neighbours": "11 Mo at a mean 2.89 Å, 1 Al at a mean 3.18 Å and 4 O at a mean 4.09 Å", "Voronoi_volume_A3": 17.9}, "guest_to_neighbours_A": {"Mo": [2.75, 2.78, 2.8, 2.85, 2.89, 2.9, 2.99, 3.09, 3.23, 3.28, 3.37], "Al": [3.17, 3.92], "O": [3.55, 3.81, 4.17, 4.17]}, "guest_Voronoi_volume_A3": 19.6, "largest_move_of_the_host_A": 0.23, "guest_Bader_charge_e": 1.16, "segregation_energy_eV": -0.37}}], "cohesion": {"method": "The cell is parted between its two materials by 13 Å of vacuum, with a dipole correction, and relaxed. The change in the work of separation is the guest's energy on the faces less that in its lowest form at the interface (Rice and Wang's measure), so a positive one strengthens it and a negative one embrittles it. This is ideal brittle parting, with no plasticity, and it matters only as far as the guest gathers there. r²SCAN relaxed 4 of the potential's forms on the faces. The two materials stay joined at the cell's second interface.", "lab_check": "This sort missed its lab check, of the sign of a guest's effect on adhesion. With the guest in the lowest form that counted on either face, r²SCAN (in some cases r²SCAN+rVV10) had the right sign in 12 of 13 cases where it lowers a measured adhesion, and in 6 of 11 where it raises one (3 of 11 before we found values on oxides' faces unsound, and stopped counting them). With the guest kept on the wire's face those were 9 of 13 and 9 of 11. Most of the measurements are loose, and a bare face can be far more reactive than a real one.", "with_the_guest_on_the_face_of_the_wire": {"form": "in place of Mo, 1.6 Å beneath the outermost plane of the face of Mo, which is only of adatoms, though open to the vacuum", "r²SCAN": {"site_without_the_guest": {"neighbours": "10 Mo at a mean 2.87 Å"}, "guest_off_that_site_A": 0.44, "guest_to_neighbours_A": {"Mo": [2.82, 2.82, 2.84, 2.84, 3.02, 3.02, 3.16, 3.16, 3.38, 3.38]}, "largest_move_of_the_host_A": 0.07, "guest_Bader_charge_e": 1.19, "change_in_work_function_eV": -0.03, "segregation_energy_eV": -1.2}, "at_this_coverage": {"r²SCAN": {"J_m2": 0.2, "percent_of_the_clean_work": 9.4}}}, "with_the_guest_on_the_face_of_the_other_material": "No value is given. In this cell a guest there can trade electrons with the wire, through the second interface, which it couldn't once they were parted. "}, "structure": {"about": "The lowest form at the interface, relaxed in r²SCAN, in Å, from the guest outwards. The interface is normal to z.", "cell": [[6.367, 5.145, 0.0], [-5.457, 7.718, 0.0], [0.177, 0.092, 24.071]], "atoms": "Zr 0.00 0.00 0.00; O -0.18 -1.73 0.93; O -0.43 1.62 1.08; O 1.84 0.49 1.19; O -2.28 -0.26 1.33; Mo 0.98 1.26 -2.46; Mo -0.89 -1.41 -2.42; Mo 2.91 0.00 -0.47; Al 1.03 1.83 2.11; Al 0.95 -2.85 -0.05; Al -1.23 -0.15 2.85; Al -1.55 2.74 0.28; Mo -1.73 1.20 -2.45; Mo 1.85 -1.29 -2.35; O 0.42 0.22 3.35; Al -2.98 -1.74 0.47; O 2.30 -2.64 1.15; Al -0.83 -2.97 2.14; O 1.69 3.35 1.21; O -2.95 2.48 1.29; Al -3.47 1.01 2.11; O -1.65 -1.78 3.42; O -2.37 -3.23 1.23; Al 3.39 0.57 2.46; O -2.11 1.22 3.47; O 0.21 -4.14 1.12; O 0.61 -2.72 3.35; O 0.17 2.88 3.35; Mo -3.56 -1.32 -2.31; Mo -0.01 3.73 -2.44; O 4.26 -0.73 1.15; O -0.73 4.28 1.16; Mo 3.78 -2.41 -0.44; O 2.86 -1.00 3.34; O 2.39 1.83 3.40; Al 1.30 -1.18 4.25; Mo 3.71 1.26 -2.43; Mo 0.06 -0.05 -4.61; Mo 0.08 -3.94 -2.44; Mo 0.94 4.60 -0.42; Al 3.69 -2.21 2.26; Al 1.68 -4.05 2.46; Al 1.06 1.59 4.78; Mo -4.46 1.18 -2.33; Al 0.75 4.47 2.53; Mo -2.69 3.79 -2.31; O -5.06 0.75 1.25; Al -1.41 2.76 4.29; O -4.04 -0.38 3.39; Mo -2.68 -0.05 -4.61; Mo -0.89 2.52 -4.62; Mo 0.98 -2.64 -4.60; Mo 2.80 -0.06 -4.62; Mo 4.73 -1.31 -2.45; Mo 1.87 2.52 -4.62; Mo -1.75 -2.61 -4.63; O -1.38 -4.30 3.35; Al -0.44 -5.62 0.32; Al -0.77 -2.91 4.78; Al -3.27 -1.81 4.32; O -0.09 -1.37 5.57; O -0.55 1.49 5.57; O -2.27 4.13 3.41; O 1.89 0.21 5.59; O -4.38 2.16 3.37; Al -3.50 0.99 4.78; O -2.64 -0.45 5.56; Mo -3.58 2.51 -4.63; O 2.16 -2.34 5.57; Mo 3.69 -2.63 -4.60; Al 3.80 -2.24 4.83; O 1.71 3.14 5.57; O -0.31 5.69 3.40; O -2.82 2.52 5.55; Al -1.13 -0.13 6.63; O -2.39 -3.03 5.59; O -0.80 4.06 5.55; Mo 1.00 5.09 -4.61; Mo -0.85 -1.34 -6.82; Mo -0.84 -5.19 -4.63; Mo 0.97 1.23 -6.83; O 0.10 -4.28 5.56; Al -0.51 -5.65 4.26; Al 1.34 -1.19 6.88; O 4.45 -0.69 5.55; Mo -1.76 1.22 -6.84; Mo 1.88 -1.35 -6.83; Al -1.43 2.63 6.85; Al 3.44 0.55 6.62; O -5.11 0.86 5.56; O 0.34 0.02 7.81; Mo 0.05 3.80 -6.83; Mo -3.58 -1.34 -6.83; Al -3.23 -1.85 6.89; Al 1.63 -3.95 6.60; Mo 3.70 1.23 -6.84; Mo 0.06 -3.91 -6.83; Al 0.69 4.39 6.61; O -1.98 1.12 7.66; O -1.70 -1.57 7.75; Mo -4.48 1.24 -6.83; Mo -2.68 3.79 -6.83; O 0.85 -2.68 7.79; O 0.07 2.95 7.76; O 2.86 -0.84 7.77; Mo 4.61 -1.34 -6.83; O 2.59 1.81 7.75; Al 0.96 1.57 8.31; O -4.22 -0.59 7.72; Al -0.79 -2.95 8.29; O -2.35 3.93 7.64; Al -0.48 -5.71 6.84; O -1.43 -4.47 7.71; Mo 0.06 -0.05 -9.06; Al -3.59 0.94 8.28; O -4.42 2.35 7.72; Al 3.72 -2.28 8.29; Mo -0.84 2.51 -9.05; Mo -2.67 -0.05 -9.06; Mo 0.97 -2.62 -9.04; Mo 2.79 -0.06 -9.06; O -0.12 5.65 7.67; Mo 1.88 2.51 -9.05; Mo -1.75 -2.63 -9.05; Mo -3.58 2.51 -9.06; Mo 3.70 -2.63 -9.06; Mo 0.97 5.08 -9.05; Mo -0.84 -5.21 -9.06; Mo 0.23 0.02 10.57; Mo 1.13 -2.57 10.54; Mo -0.65 2.64 10.60; Mo 2.98 -0.05 10.54; Mo -2.48 0.05 10.70; Mo -1.59 -2.50 10.78; Mo 2.12 2.60 10.67; Mo -0.82 -1.34 -11.27; Mo 0.99 1.22 -11.32; Mo -3.40 2.62 10.65; Mo -1.74 1.23 -11.31; Mo 1.86 -1.34 -11.31; Mo -0.72 -5.11 10.59; Mo 3.87 -2.56 10.86; Mo 1.11 5.16 10.58; Mo -3.59 -1.33 -11.26; Mo 0.09 3.78 -11.29; Mo 3.69 1.21 -11.28; Mo 0.06 -3.91 -11.30; Mo -2.70 3.77 -11.23; Mo 4.62 -1.32 -11.26; Mo -4.50 1.22 -11.32"}, "run_times": ["relaxations with the learned potential PET-MAD, which propose the guest's sites, 3 runs (128 to 150 atoms): 69 to 495 s each on 16 vCPUs (AMD EPYC, Intel Xeon).", "r²SCAN relaxation, 15 runs (128 to 151 atoms): 162 to 2,256 s each on 8 vCPUs (AMD EPYC, Intel Xeon).", "r²SCAN single point, with a search for lower electronic states, in the DFT code, 2 runs (128 to 150 atoms): 38 to 55 s each on one H200.", "r²SCAN single point, with a search for lower electronic states, in the DFT code, 3 runs (128 to 150 atoms): 44 to 58 s each on one H100.", "PBEsol stresses of the perfect crystal, for its lattice, in the DFT code (1 atoms): 5 s on 16 vCPUs (AMD EPYC).", "PBEsol single point, with a search for lower electronic states, in the DFT code, 4 runs (128 to 150 atoms): 23 to 41 s each on one H100.", "PBEsol single point, with a search for lower electronic states, in the DFT code, 3 runs (128 to 150 atoms): 30 to 36 s each on one H200.", "RPBE stresses of the perfect crystal, for its lattice, in the DFT code (1 atoms): 4 s on 16 vCPUs (AMD EPYC).", "RPBE single point, with a search for lower electronic states, in the DFT code, 4 runs (128 to 150 atoms): 20 to 54 s each on one H100.", "RPBE single point, with a search for lower electronic states, in the DFT code, 3 runs (128 to 150 atoms): 22 to 30 s each on one H200.", "r²SCAN single point, with a search for lower electronic states, in the DFT code, 7 runs (150 to 151 atoms): 613 to 1,728 s each on 16 vCPUs (AMD EPYC, Intel Xeon).", "r²SCAN relaxation (150 atoms): 20 s on one H200.", "r²SCAN relaxation, 5 runs (150 to 151 atoms): 16 to 20 s each on one H100."]}